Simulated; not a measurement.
{"material": "amorphous B₆₀Si₄₀ oxynitride with 15% N", "nominal_atomic_percent": {"B": 23.24, "N": 9.19, "O": 52.07, "Si": 15.5}, "how_its_cells_were_made": "The learned potential PET-MAD-S 1.6 cooled 6 melts of about 98 atoms (starting temperature 4000 to 4500 K) at 110 to 120 K/ps, with its pressure corrected to DFT's, to 45% of their starting temperature, and then to 300 K in a few ps. VASP, in r²SCAN+rVV10 without spin, then relaxed each glass's atoms and volume at 0 K. Springs kept the hot anions from pairing. So fast a quench leaves more disorder than a real glass has, and the composition may really crystallise or unmix.", "caution": "Some of these results are doubtful; see the notes after them.", "cell": "Number 2 of 6. One cell's values scatter about the glass's.", "atoms_in_the_cell": {"B": 23, "N": 9, "O": 51, "Si": 15}, "structure": {"method": "A learned potential's quench, last relaxed in r²SCAN+rVV10 by our DFT code.", "cubic_cell_side_angstrom": 10.722, "positions_angstrom": {"B": [[1.1, 10.06, 2.22], [8.47, 7.57, 2.6], [7.34, 2.66, 8.22], [10.41, 8.41, 1.52], [3.39, 8.58, 4.72], [7.63, 9.35, 4.09], [8.97, 7.83, 8.21], [6.92, 10.14, 10.47], [5.22, 9.2, 3.13], [8.7, 9.39, 6.34], [0.35, 10.21, 6.82], [2.82, 3.42, 5.03], [3.17, 8.1, 9.54], [6.55, 6.37, 1.65], [1.25, 1.67, 2.81], [9.19, 9.17, 10.31], [4.28, 1.41, 9.95], [5.03, 10.54, 1.05], [7.42, 6.19, 5.5], [9.81, 6.61, 6.31], [7.91, 3.96, 10.28], [2.78, 0.65, 1.16], [10.47, 2.68, 4.66]], "N": [[2.73, 2.01, 5.6], [9.56, 3.81, 4.54], [8.08, 8.67, 7.41], [10.1, 9.55, 6.34], [0.64, 2.76, 3.51], [4.02, 0.58, 0.39], [9.51, 7.24, 1.66], [2.44, 1.8, 1.98], [2.23, 4.6, 5.69]], "O": [[9.96, 4.57, 1.87], [1.31, 5.5, 8.19], [6.48, 7.07, 0.48], [1.39, 2.93, 7.71], [4.73, 0.8, 8.78], [3.38, 9.32, 8.98], [2.01, 10.24, 1.21], [4.35, 1.1, 3.7], [6.46, 7.08, 5.91], [7.05, 4.94, 5.1], [5.2, 0.93, 6.12], [4.63, 9.61, 1.97], [8.26, 10.15, 10.3], [8.61, 8.64, 3.43], [5.32, 9.13, 7.26], [3.47, 3.59, 3.84], [6.37, 0.06, 0.81], [0.98, 5.58, 3.56], [6.25, 3.17, 7.52], [1.3, 0.29, 7.25], [4.05, 2.73, 9.99], [0.36, 6.55, 5.88], [7.33, 6.8, 2.68], [7.56, 1.37, 7.7], [8.48, 5.17, 10.62], [2.74, 5.01, 10.3], [7.3, 2.33, 5.22], [10.21, 9.3, 0.5], [4.23, 7.38, 9.99], [0.29, 5.88, 10.62], [6.08, 9.47, 9.62], [9.23, 8.06, 9.53], [7.42, 3.46, 2.96], [0.6, 8.79, 2.45], [4.46, 8.36, 3.93], [7.09, 3.29, 0.41], [6.4, 6.98, 8.5], [8.76, 6.52, 5.43], [2.55, 7.49, 4.97], [9.59, 6.76, 7.66], [5.05, 2.8, 1.89], [7.85, 9.86, 5.33], [5.36, 5.04, 9.84], [5.83, 5.23, 1.82], [3.22, 9.91, 5.24], [1.93, 7.57, 9.64], [6.45, 9.6, 3.47], [3.64, 4.34, 7.95], [8.13, 3.38, 9.06], [0.71, 0.4, 2.99], [10.66, 1.89, 5.75]], "Si": [[6.47, 1.85, 6.52], [7.86, 3.67, 4.5], [3.83, 2.38, 2.82], [5.64, 6.64, 9.87], [6.36, 3.7, 1.79], [1.34, 1.79, 6.58], [1.57, 5.99, 9.71], [2.12, 4.36, 7.39], [10.68, 4.34, 3.27], [1.62, 6.13, 4.98], [3.97, 4.26, 9.53], [6.53, 8.02, 7.25], [4.87, 9.89, 8.63], [9.7, 5.76, 0.8], [3.86, 0.73, 5.2]]}}, "density": {"method": "The volume that VASP's r²SCAN+rVV10 gave after the learned potential's quench.", "known_error": "It was 4% from the measured density (root mean square) in 45 oxide glasses and dense films.", "g_per_cm3": 2.17}, "thermal_conductivity": {"method": "Calculated by the harmonic theory of Allen and Feldman, in r²SCAN+rVV10 without spin, by our plane-wave PAW DFT code. That relaxed the cell's atoms again at its volume, to 0.003 eV/Å, and found its force constants by perturbation theory, at 500 eV and Γ. They were interpolated to 4×4×4 wavevectors, with the long-ranged forces of the Born charges. A mode's diffusivity sums its couplings to the others by the heat flux, and we gave that sum's delta function a Gaussian's standard deviation of 2 meV, which is four spacings of the lower half of the modes. The modes have Bose–Einstein statistics, and the structure is frozen at every temperature. Anharmonicity, the long free paths of sound waves, any electrons' heat and a film's interfaces are left out.", "known_error": "It usually reads low, and it failed its check on films. For about 55 bulk oxide glasses at room temperature, it gave a median 0.8 of the measured value, and 0.65 to 1.1 for eight in ten. About a quarter of those were measured as diffusivities, which we multiplied by our own heat capacities. For 19 oxide and nitride films the median was 0.8 too, but that range was 0.5 to 1.6, and it predicted the changes between one laboratory's films no better than assuming none. In–Zn and In–Ga–Zn oxides read 0.45 to 0.75, and no oxide of Hf or Zr could be checked. Other temperatures are nearly unchecked, and the cold values can be much lower still, as Si₃N₄'s was at 100 K.", "at_300_k_w_per_m_k": 0.766, "along_x_y_and_z_at_300_k_w_per_m_k": [0.78, 0.745, 0.773], "by_temperature_w_per_m_k": {"100 K": 0.354, "150 K": 0.493, "200 K": 0.604, "250 K": 0.693, "300 K": 0.766, "400 K": 0.878, "500 K": 0.956, "600 K": 1.01}}, "dielectric_response": {"method": "Perturbation theory in r²SCAN+rVV10 by our DFT code, on a shifted 2×2×2 mesh, with the ions' part from the harmonic modes at Γ. One soft mode can dominate that part in a cell.", "known_error": "These weren't themselves checked against measurements. In 356 oxide cells both constants were a median 2% above those of a method in VASP, whose static constant erred by about 25% against measured oxides. That one was 1.6 to 1.8 times too high for five of nine films with much La or Zr, and only 0.4 to 0.6 of the four highest measured constants, those of Nb₂O₅, SrTa₂O₆, LaLuO₃ and a bismuth borate.", "electronic_dielectric_constant": 2.39, "static_dielectric_constant": 4.03, "mean_born_charges_e": {"B": 2.16, "N": -1.87, "O": -1.6, "Si": 3.26}}, "notes_on_the_results": {"caution": ["In this cell, as last relaxed in r²SCAN+rVV10 by our DFT code, boron has only two neighbours within 2 Å at 1 of 23 sites. The learned potential's fast quench often leaves such atoms, which a real glass needn't have. In r²SCAN+rVV10, cells with them typically have a harmonic mode at 1,800 to 2,100 cm⁻¹, which cells without them lack."]}, "run_times": ["r²SCAN+rVV10 relaxation, perturbation theory with a field and Allen–Feldman sums in our DFT code (98 atoms): 394 s on 16 vCPUs (AMD EPYC)."]}